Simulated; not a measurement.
{"formula": "SnS", "space_group": "Cmcm", "property": "point defect", "of": {"defect": "S on Sn's site"}, "method": {"name": "HSE06 supercell at one k-point, with the atoms held where r²SCAN+rVV10 left them after a search in PBEsol, and corrected for its size", "program": "VASP 6.6.1, with our DFT code for the band gap and the permittivities, and pydefect 0.10.1 for the correction", "known_error": "This sort of defect wasn't checked systematically, but donors' levels deeper than 0.1 eV were 0.3 eV from measured ones on average, and anion vacancies' 0.5 eV."}, "notes": ["The remaining notes are on the crystal's structure and ground state.", "A real form can lie above another if it is made at high pressure or temperature. DFT can also misrank two forms, as r²SCAN puts rutile above anatase, and hcp Co above bcc."], "caution": "Some of these results are doubtful; see the notes after them.", "values": {"host_band_gap_eV": 0.57, "stable_charges": [0], "further_charges_may_be_stable": true, "transition_levels": []}, "structure": {"cell": {"a": 4.062, "b": 11.565, "c": 4.063}, "sites": [["Sn", "4c", 0, 0.1251, 0.25], ["S", "4c", 0, 0.3476, 0.25]], "relaxed_in": "r²SCAN+rVV10", "starting_structure": "a measured one from the Crystallography Open Database"}, "ground_state": {"method": "r²SCAN+rVV10", "program": "our DFT code", "energy_above_hull_meV_per_atom": 23, "magnetic_order": "none"}, "notes_on_the_results": {"notes": ["By its imaginary polar vibration the perfect crystal would distort at 0 K, and these numbers are for the undistorted form.", "Charges from +2 to 0 were calculated, in a supercell of 48 atoms whose images lie 11.6 Å apart. There, at one mean-value k-point, away from Γ, VASP relaxed ten defect structures with PBEsol, and then, with r²SCAN+rVV10, the best at each charge that the defect held. A relaxation stops, often at its first step in the second functional, once it is predicted to gain under 4 meV more in the first or 8 meV in the second, and that gain is counted. One that runs out of steps may have up to 50 meV left. The size correction (after Kumagai and Oba) uses a static permittivity taken as 20 to over 200 by axis. In our DFT code's perturbation theory with r²SCAN a polar vibration is imaginary, at 97i cm⁻¹, so the crystal has no static permittivity of its own, and that vibration is taken as real and very soft.", "VASP then ran HSE06 on two of the defect's structures and on the perfect cell, with the atoms held. Those are the states that were stable in r²SCAN or might become so, and the hybrid hasn't tested any other charge. The valence-band top is the perfect cell's highest level, moved by r²SCAN's step from its k-point to the true top, and the gap of 0.6 eV is HSE06's by our DFT code. These values leave out spin–orbit coupling, which narrows the ground state's gap by 0.02 eV.", "The defect is neutral at every Fermi level, with no level found in the gap. No positive state was found to be stable in the gap (though the crossing (+1/0) lies only 0.20 eV inside the valence band). No negative state was found to be stable in the gap.", "Counting from the valence-band top, the study from r²SCAN+rVV10's energies, in the same gap, has no level in the gap.", "At a charge of 0, it has 2 S at 2.08 Å, where Sn had 5 S at 2.57 to 2.89 Å (of which 3 S are now 3.25 to 3.48 Å away), and lies 0.5 Å off the site.", "No run was made at a negative charge, since the search stops where PBEsol shows no level of the defect's own for more electrons, so such a state isn't ruled out.", "Places off the site weren't searched at a charge of +2, and so small an ion may lie lower at one. Only the nearest neighbours are listed, so longer bonds may be left out.", "The remaining notes are on the crystal's structure and ground state.", "The crystal lies 23 meV per atom above another structure of this formula, a measured one (COD 8104281) in space group Pnma.", "In r²SCAN+rVV10, a gap as narrow as this crystal's is often half the real one, or less."]}, "run_times": {"this_property": ["Our DFT code, r²SCAN single point, 2 runs (4 atoms): 4 s (120 k-points) and 5 s (400 k-points) on 4 vCPUs.", "Our DFT code, r²SCAN single point with band energies, 5 runs (4 atoms): from 3 s (240 k-points, bands at 10 k-points) to 15 s (240 k-points, bands at 239 k-points) on 4 vCPUs, summing to 32 s.", "Our DFT code, HSE06 single point with band energies (4 atoms, 300 k-points, bands at 5 k-points): 73 s on 16 vCPUs (AMD EPYC).", "Our DFT code, r²SCAN DFPT Γ-point phonons, permittivity and Born charges with their ground state (4 atoms, 240 k-points, 750-point k-mesh for the density and further k-points of its own for the field's response): 39 s on 16 vCPUs (AMD EPYC).", "pydefect, finite-size charge corrections, 7 runs: 2 to 3 s each on 4 vCPUs, summing to 15 s.", "Its runs, timed or not, include those on the perfect crystal, and the semilocal search for the defect's structures."]}}